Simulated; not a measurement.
{"formula": "La4Ti3O12", "space_group": "P-1", "property": "Bader charges", "method": {"name": "r²SCAN, with Bader's analysis of the density", "program": "our DFT code", "known_error": "In our tests on over 100 crystals, our DFT code's and VASP's mean charges of an element differed by 0.01 e in the median, and by about 0.3 e at most, in perchlorates, where our DFT code's match a calculation with all the electrons."}, "notes": ["Sites are numbered by element in the order of the structure's list, and are given only where an element's atoms differ by 0.05 e or more.", "A Bader charge is not an oxidation state: in a salt it's usually smaller, and in an alloy it also counts how the atoms share the space.", "Our own script averages the atoms' charges, and gives any maximum of the density on a bond between two like atoms of a non-metal or metalloid to those atoms.", "The remaining notes are on the crystal's structure and ground state.", "In a wide-gap oxide of Ti, V, Nb, Ta, Mo or W, the gap in r²SCAN is typically 0 to 15% below the measured edge of absorption, by our tests."], "caution": "The crystal's structure or ground state is in some doubt; see the notes after the results.", "values": {"mean_charges_e": {"La": 2.16, "Ti": 2.27, "O": -1.29}, "charges_of_unlike_sites_e": {"Ti1": 2.23, "Ti2": 2.31, "Ti3": 2.27, "O1": -1.27, "O2": -1.29, "O3": -1.31, "O4": -1.29, "O5": -1.33, "O6": -1.27, "O7": -1.35, "O8": -1.28, "O9": -1.26, "O10": -1.31, "O11": -1.31, "O12": -1.2}, "mean_basin_volumes_Å3": {"La": 18.5, "Ti": 7.9, "O": 14.7}}, "structure": {"cell": {"a": 6.61, "b": 6.681, "c": 13.215, "alpha": 98.2, "beta": 106.59, "gamma": 95.75}, "sites": [["La", "2i", 0.1134, 0.1314, 0.4108], ["La", "2i", 0.2392, 0.4113, 0.6923], ["La", "2i", 0.2099, 0.396, 0.1767], ["La", "2i", 0.3754, 0.7203, 0.9631], ["Ti", "2i", 0.0468, 0.1607, 0.888], ["Ti", "2i", 0.3188, 0.6389, 0.4418], ["Ti", "2i", 0.505, 0.9822, 0.7021], ["O", "2i", 0.0385, 0.7621, 0.9965], ["O", "2i", 0.0926, 0.4039, 0.8445], ["O", "2i", 0.1031, 0.4291, 0.3377], ["O", "2i", 0.094, 0.7804, 0.4552], ["O", "2i", 0.1673, 0.0225, 0.2211], ["O", "2i", 0.2381, 0.0565, 0.6832], ["O", "2i", 0.4513, 0.5454, 0.1058], ["O", "2i", 0.342, 0.441, 0.5333], ["O", "2i", 0.2976, 0.0696, 0.9363], ["O", "2i", 0.3949, 0.7249, 0.3204], ["O", "2i", 0.455, 0.7601, 0.7703], ["O", "2i", 0.494, 0.1438, 0.4256]], "relaxed_in": "r²SCAN", "starting_structure": "a guess, made by putting other elements into a known structure and scaling its cell"}, "ground_state": {"method": "r²SCAN", "program": "our DFT code", "energy_above_hull_meV_per_atom": 101, "magnetic_order": "none"}, "notes_on_the_results": {"notes": ["The remaining notes are on the crystal's structure and ground state.", "The crystal's relaxation moved far from the starting structure.", "Another structure of this formula, a measured one (COD 1526720) in space group R-3, lies 92 meV per atom below the crystal."]}, "run_times": {"this_property": ["Our DFT code, r²SCAN single point with Bader charges (38 atoms, 90 k-points): 45 s on 16 vCPUs (AMD EPYC)."]}}